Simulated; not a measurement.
{"material": "amorphous SiO₂/largely crystalline HfO₂ with an oxide layer of 50% Ba and 50% Li", "family": "dipole layers between amorphous silica and largely crystalline hafnia", "design": {"dopant": "Li", "codopant": "Ba", "share": 50}, "added_cations_1e14_per_cm2": {"Ba": 3.63, "Li": 3.63}, "method": "Learned potentials made this structure. NEP89 quenched the two films, and PET-MAD relaxed them, and then, with every mass set to 25 u, melted the middle of the stack at 5000 K, held it at 3200 K for 4.5 ps, cooled it to 1400 K in 9 ps and then to 100 K, and relaxed it. r²SCAN at 500 eV (PAW, Γ point, dipole correction) then relaxed it for up to 12 steps, towards 0.12 eV/Å. Atoms tagged 0 stayed where the potentials put them, and those tagged 2 moved as one body. The undoped stacks' and crystalline oxides' values were calculated beforehand in the DFT code, with the same PAW files. A threshold shift is the vacuum step of a blank, which is the same stack with a layer of HfO₂, less this stack's.", "check_against_measurements": "This method missed its check: for six elements, differences between mean shifts were 0.32 V off, where 0.25 was allowed and predicting no change gives 0.44. That supports a large change's direction, and not its size. The other quantities are unchecked. No measured shift was compared for Ba. No measured shift was compared for Li.", "limits": "There is no silicon channel, gate metal or fixed charge, and the layer was put at the interface by hand. The potentials have no explicit long-range electrostatics. PET-MAD's energies favour large dipoles more than r²SCAN's do, so it probably exaggerates differences between layers. The slab's free faces can set its gap. The melt's height is fixed by an assumed volume for each oxide, which the added thickness mostly repeats.", "note": "This is one small glass. Its step scatters from glass to glass by 0.6 to 1.2 V, depending on the layer, so only the mean of many is a prediction. A state's shares are as the DFT code divides it among the atoms, and another division would give other shares.", "zero_of_the_shifts": "The blank only adds HfO₂ to HfO₂, which should shift nothing, yet its vacuum step lies 0.26 ± 0.05 V from that of the stack with no layer, for an unknown cause. So the zero of these shifts is unsure by about that much, and those from the blank were mostly more negative than the measured ones.", "threshold_shift_of_all_cells_V": {"mean": -1.158, "standard_error": 0.077, "cells": 126, "mean_from_the_stack_with_no_layer": -0.893}, "r2SCAN": {"vacuum_step_hafnia_less_silica_eV": -0.149, "slab_gap_eV": 4.279, "highest_filled_state_shares": {"Si": 0.0, "O": 0.92, "Hf": 0.04, "Ba": 0.03, "Li": 0.0}, "lowest_empty_state_shares": {"Si": 0.29, "O": 0.65, "Hf": 0.01, "Ba": 0.02, "Li": 0.04}, "threshold_shift_V": -1.826, "largest_force_left_eV_per_angstrom": 0.116, "dopants": {"Ba": {"effective_coordination_number": 5.46, "oxygen_bond_angstrom": 2.716, "share_of_its_oxygens_on_Si": 0.59, "share_of_its_oxygens_on_Hf": 0.55}, "Li": {"effective_coordination_number": 2.89, "oxygen_bond_angstrom": 1.923, "share_of_its_oxygens_on_Si": 1.0, "share_of_its_oxygens_on_Hf": 0.0}}, "Si_O_Si_bridges": 43, "oxygens_on_one_Si": 10, "O_O_bonds": 0}, "structure_from_the_learned_potentials": {"cell_angstrom": [10.5, 10.5, 29.0], "elements": "Si Si O O O Si O Si Si O O Si O O Si O O O O O O Si O O Si Si Si Si O O O Si O O O O Si O Si O O O O O Si O O O Si O O Si O Si O O Si O O O Si O Si O O O O O Si O Si O O O O Hf O Hf O Hf O O Hf O Hf Hf O O Hf O O O Hf O Hf O Hf O O O Hf O Hf O Hf Hf O Hf O O O O O O O O O O O O Hf O O O O Hf Hf O O Hf O O O Hf Hf Hf O Hf O O Hf O O O O O O Ba O O O Ba Ba Li Li Li Li Ba", "tags": "01101100010001111011011010111101100111011111110010010011101000001100010021211111222212222112121221111122111221211121212122121212122221222111221111111111111111", "positions_angstrom": [[5.265, 9.789, 6.438], [7.584, 5.719, 9.519], [0.108, 9.579, 14.379], [4.364, 3.748, 6.842], [0.413, 5.908, 11.396], [0.728, 2.457, 12.487], [2.082, 4.79, 7.493], [4.171, 7.804, 8.451], [0.012, 1.104, 7.164], [3.989, 9.993, 11.977], [4.382, 6.175, 8.17], [0.307, 8.926, 6.173], [2.952, 1.602, 7.648], [8.485, 0.461, 9.986], [8.258, 9.633, 10.764], [9.029, 3.37, 16.191], [5.719, 5.367, 12.838], [5.263, 8.869, 7.815], [8.618, 5.072, 10.596], [9.009, 9.559, 12.228], [6.665, 4.502, 8.963], [5.039, 8.918, 11.28], [1.824, 2.93, 9.376], [0.81, 10.486, 6.276], [10.421, 10.119, 12.923], [8.231, 9.89, 6.41], [2.179, 4.162, 14.569], [6.528, 6.66, 12.208], [10.416, 3.216, 11.276], [1.25, 9.804, 11.95], [0.596, 0.721, 8.663], [7.833, 3.236, 15.169], [3.471, 4.178, 13.487], [3.448, 6.298, 5.802], [4.139, 8.991, 5.512], [7.89, 7.039, 12.915], [2.555, 0.194, 11.591], [7.047, 2.613, 10.766], [2.056, 1.378, 8.981], [5.386, 7.849, 12.445], [8.983, 8.304, 10.044], [0.466, 2.087, 17.847], [6.64, 6.586, 10.548], [7.41, 1.687, 14.62], [10.235, 4.75, 10.607], [2.188, 1.686, 12.209], [1.498, 8.148, 5.382], [10.365, 4.466, 8.969], [5.77, 2.059, 14.683], [6.758, 9.815, 5.751], [2.825, 8.132, 7.592], [5.947, 3.389, 9.928], [8.307, 6.558, 8.262], [2.994, 7.885, 5.985], [4.246, 8.2, 10.029], [2.806, 0.432, 10.011], [4.793, 4.045, 12.578], [8.932, 0.849, 6.801], [0.961, 3.493, 13.686], [9.318, 9.075, 5.484], [3.603, 5.219, 7.062], [0.397, 2.699, 7.054], [4.455, 2.186, 7.449], [5.073, 0.924, 6.612], [4.742, 3.889, 10.948], [10.218, 1.26, 12.874], [5.297, 2.321, 8.848], [10.45, 8.149, 7.591], [1.056, 3.74, 8.163], [6.532, 9.568, 10.888], [9.045, 8.014, 8.421], [8.076, 9.159, 7.843], [2.138, 5.696, 23.558], [6.137, 3.35, 15.756], [9.134, 5.696, 23.555], [9.32, 8.59, 18.029], [0.558, 7.344, 17.952], [3.903, 5.932, 19.435], [3.691, 7.355, 17.9], [7.41, 0.615, 19.448], [9.127, 2.886, 23.614], [2.133, 0.445, 23.564], [0.385, 1.737, 23.192], [0.389, 0.484, 21.609], [9.186, 3.258, 18.204], [9.14, 9.575, 22.095], [9.139, 0.447, 23.566], [0.384, 3.21, 21.806], [3.886, 6.985, 23.19], [4.792, 0.906, 15.036], [5.824, 7.055, 19.186], [5.636, 8.135, 23.618], [7.39, 5.822, 19.531], [5.631, 0.445, 23.551], [2.121, 8.505, 18.509], [7.394, 0.478, 21.608], [2.137, 4.323, 22.087], [8.089, 4.205, 13.952], [2.2, 4.578, 19.83], [2.161, 1.888, 19.654], [5.695, 3.23, 18.232], [5.568, 9.85, 19.899], [9.131, 4.321, 22.089], [7.372, 5.732, 21.608], [0.389, 5.93, 19.446], [3.903, 0.781, 19.489], [5.655, 1.863, 19.74], [5.629, 4.325, 22.091], [2.138, 2.888, 23.615], [7.361, 4.595, 17.997], [2.136, 8.138, 23.616], [3.937, 2.121, 17.875], [2.127, 9.858, 20.006], [3.705, 9.903, 17.925], [7.39, 8.456, 21.806], [7.376, 2.024, 17.939], [5.631, 5.693, 23.569], [9.166, 1.822, 19.676], [3.874, 0.476, 21.603], [9.167, 4.567, 19.945], [5.637, 9.567, 22.087], [5.628, 2.886, 23.615], [2.154, 7.074, 19.911], [3.887, 8.452, 21.798], [7.376, 9.629, 17.996], [3.881, 1.736, 23.184], [2.16, 3.326, 18.101], [3.883, 3.2, 21.79], [5.597, 4.56, 19.943], [7.385, 6.985, 23.192], [0.389, 8.456, 21.796], [0.39, 5.733, 21.603], [7.378, 3.206, 21.796], [0.404, 0.748, 19.459], [0.389, 6.989, 23.186], [2.138, 9.574, 22.089], [3.89, 5.729, 21.607], [5.444, 8.694, 18.0], [2.401, 3.224, 15.878], [5.66, 8.234, 16.148], [7.382, 1.739, 23.186], [9.141, 8.135, 23.618], [0.536, 9.864, 17.91], [4.003, 4.656, 17.875], [8.975, 7.052, 19.326], [0.396, 4.592, 17.968], [8.795, 7.916, 16.323], [9.846, 6.07, 14.858], [1.942, 5.675, 14.973], [5.568, 2.755, 13.194], [9.192, 9.829, 19.901], [7.462, 9.365, 14.785], [2.344, 0.593, 15.734], [6.69, 0.928, 9.877], [9.427, 7.071, 11.633], [7.476, 3.234, 12.507], [8.878, 2.14, 10.447], [4.499, 6.099, 15.607]]}, "structure_after_r2SCAN": {"cell_angstrom": [10.5, 10.5, 29.0], "elements": "Si Si O O O Si O Si Si O O Si O O Si O O O O O O Si O O Si Si Si Si O O O Si O O O O Si O Si O O O O O Si O O O Si O O Si O Si O O Si O O O Si O Si O O O O O Si O Si O O O O Hf O Hf O Hf O O Hf O Hf Hf O O Hf O O O Hf O Hf O Hf O O O Hf O Hf O Hf Hf O Hf O O O O O O O O O O O O Hf O O O O Hf Hf O O Hf O O O Hf Hf Hf O Hf O O Hf O O O O O O Ba O O O Ba Ba Li Li Li Li Ba", "tags": "01101100010001111011011010111101100111011111110010010011101000001100010021211111222212222112121221111122111221211121212122121212122221222111221111111111111111", "positions_angstrom": [[5.265, 9.789, 6.438], [7.598, 5.708, 9.514], [0.285, 9.677, 14.353], [4.364, 3.748, 6.842], [0.423, 5.932, 11.379], [0.794, 2.424, 12.438], [2.082, 4.79, 7.493], [4.171, 7.804, 8.451], [0.012, 1.104, 7.164], [4.067, 9.981, 11.932], [4.382, 6.175, 8.17], [0.307, 8.926, 6.173], [2.952, 1.602, 7.648], [8.55, 0.407, 10.054], [8.319, 9.566, 10.81], [9.327, 2.829, 15.974], [5.83, 5.24, 12.787], [5.263, 8.869, 7.815], [8.624, 5.046, 10.583], [9.137, 9.436, 12.241], [6.665, 4.502, 8.963], [5.092, 8.856, 11.29], [1.829, 2.928, 9.373], [0.81, 10.486, 6.276], [10.527, 10.104, 12.874], [8.231, 9.89, 6.41], [2.367, 3.93, 14.555], [6.561, 6.594, 12.186], [10.472, 3.247, 11.282], [1.34, 9.752, 11.904], [0.596, 0.721, 8.663], [8.059, 2.859, 15.029], [3.552, 4.055, 13.383], [3.448, 6.298, 5.802], [4.139, 8.991, 5.512], [7.924, 6.979, 12.877], [2.631, 0.16, 11.544], [7.117, 2.572, 10.705], [2.056, 1.378, 8.981], [5.387, 7.748, 12.427], [9.02, 8.266, 10.039], [0.843, 1.639, 17.652], [6.649, 6.572, 10.525], [7.574, 1.408, 14.296], [10.243, 4.765, 10.606], [2.246, 1.655, 12.137], [1.498, 8.148, 5.382], [10.365, 4.466, 8.969], [5.938, 1.753, 14.508], [6.758, 9.815, 5.751], [2.825, 8.132, 7.592], [5.998, 3.355, 9.9], [8.307, 6.558, 8.262], [2.994, 7.885, 5.985], [4.278, 8.189, 10.023], [2.835, 0.403, 9.96], [4.889, 3.928, 12.524], [8.932, 0.849, 6.801], [1.061, 3.383, 13.693], [9.318, 9.075, 5.484], [3.603, 5.219, 7.062], [0.397, 2.699, 7.054], [4.455, 2.186, 7.449], [5.073, 0.924, 6.612], [4.785, 3.817, 10.908], [10.253, 1.219, 12.695], [5.297, 2.321, 8.848], [10.45, 8.149, 7.591], [1.056, 3.74, 8.163], [6.603, 9.491, 10.932], [9.045, 8.014, 8.421], [8.076, 9.159, 7.843], [2.52, 5.244, 23.372], [6.393, 2.925, 15.68], [9.516, 5.244, 23.369], [9.705, 8.17, 17.873], [0.921, 6.907, 17.788], [4.282, 5.494, 19.274], [4.077, 6.918, 17.76], [7.775, 0.177, 19.272], [9.509, 2.434, 23.428], [2.515, -0.007, 23.378], [0.767, 1.285, 23.006], [0.771, 0.032, 21.423], [9.552, 2.794, 18.0], [9.522, 9.123, 21.909], [9.521, -0.005, 23.38], [0.766, 2.758, 21.62], [4.268, 6.533, 23.005], [4.992, 0.567, 14.819], [6.207, 6.596, 19.012], [6.017, 7.683, 23.432], [7.769, 5.358, 19.349], [6.013, -0.007, 23.365], [2.494, 8.058, 18.34], [7.776, 0.026, 21.422], [2.519, 3.871, 21.901], [8.228, 3.97, 13.918], [2.559, 4.142, 19.645], [2.522, 1.45, 19.481], [6.051, 2.785, 18.067], [5.94, 9.403, 19.722], [9.513, 3.869, 21.903], [7.754, 5.28, 21.422], [0.747, 5.484, 19.26], [4.266, 0.336, 19.307], [6.02, 1.411, 19.56], [6.011, 3.873, 21.905], [2.52, 2.436, 23.429], [7.742, 4.157, 17.785], [2.518, 7.686, 23.43], [4.29, 1.692, 17.707], [2.502, 9.417, 19.825], [4.075, 9.464, 17.75], [7.772, 8.004, 21.62], [7.732, 1.574, 17.764], [6.013, 5.241, 23.383], [9.539, 1.38, 19.479], [4.256, 0.024, 21.417], [9.535, 4.11, 19.753], [6.019, 9.115, 21.901], [6.01, 2.434, 23.429], [2.521, 6.63, 19.737], [4.269, 8.0, 21.612], [7.744, 9.203, 17.828], [4.263, 1.284, 22.998], [2.531, 2.902, 17.949], [4.265, 2.748, 21.604], [5.985, 4.11, 19.759], [7.767, 6.533, 23.006], [0.771, 8.004, 21.61], [0.772, 5.281, 21.418], [7.76, 2.754, 21.61], [0.779, 0.306, 19.283], [0.771, 6.537, 23.0], [2.52, 9.122, 21.903], [4.272, 5.277, 21.421], [5.811, 8.252, 17.865], [2.699, 2.871, 15.73], [6.026, 7.802, 16.013], [7.763, 1.287, 23.001], [9.523, 7.684, 23.432], [0.922, 9.434, 17.726], [4.369, 4.221, 17.721], [9.333, 6.598, 19.117], [0.737, 4.152, 17.776], [9.183, 7.577, 16.141], [10.063, 5.653, 14.848], [2.159, 5.404, 15.076], [5.644, 2.621, 13.126], [9.578, 9.386, 19.716], [7.755, 9.113, 14.771], [2.5, 0.217, 15.637], [6.765, 0.871, 9.943], [9.505, 7.128, 11.713], [7.556, 3.068, 12.464], [8.971, 2.084, 10.479], [4.837, 5.702, 15.525]]}, "run_times": ["melt and quench of 2 cells with the learned potential PET-MAD, 64 runs (158 atoms): 1,966 to 4,964 s each on 4 vCPUs (AMD EPYC, Intel Xeon).", "r²SCAN relaxation, 126 runs (158 atoms): 101 to 1,729 s each on 16 vCPUs (AMD EPYC, Intel Xeon).", "HSE06 single point, 4 runs (158 atoms): 410 to 620 s each on 16 vCPUs (AMD EPYC)."]}